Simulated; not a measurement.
{"formula": "CoNiSi4", "space_group": "P4/mmm", "property": "core-level binding energy in X-ray photoemission", "of": {"line": "Ni 2p3/2"}, "method": {"name": "HSE06 without the valence electrons' spin–orbit coupling, with a core electron lifted to the Fermi level on one atom in a supercell of 48 atoms, and the valence electrons relaxed (ΔSCF)", "program": "dft", "known_error": "In our tests without moments, this calculation in HSE06 put 15 measured lines of elements past Ti too low by 0.4 to 2.8 eV, so only differences between one element's crystals should be set against measurements."}, "notes": ["The energies are the calculation's own, with no measured line to set their scale. In the supercell, the DFT code's search for a lower state of the electrons was off. Satellites, vibrations and surfaces are left out."], "caution": "Some of these results are doubtful; see the notes after them.", "values": {"binding_energy_from_the_fermi_level_eV": 852.31, "counted_from": "the Fermi level"}, "structure": {"cell": {"a": 3.773, "c": 5.33}, "sites": [["Co", "1a", 0, 0, 0], ["Ni", "1d", 0.5, 0.5, 0.5], ["Si", "4i", 0, 0.5, 0.2458]], "relaxed_in": "r²SCAN", "starting_structure": "an ordered model of a disordered alloy, made by putting other elements into a structure from the Materials Project or the Crystallography Open Database and relaxing it with the learned potential PET-OMat"}, "ground_state": {"method": "r²SCAN", "program": "dft", "energy_above_hull_meV_per_atom": 0, "magnetic_order": "none"}, "notes_on_the_results": {"notes": ["The crystal has few states at the Fermi level, so the lifted electron may raise that level in the supercell, and the energy with it. In r²SCAN such crystals' lines lay up to 0.8 eV above those with the electron taken out.", "The same calculation in plain r²SCAN gives 857.60 eV. Part of that difference is the core's own, and alike in all of the element's crystals.", "The energies include +0.13 eV, by which a finer search of the k-points moves their zero in the ground state's own functional."]}, "run_times": {"this_property": ["HSE06 single point (6 atoms, 256 k-points): 33 s on 16 vCPUs (AMD EPYC).", "HSE06 ΔSCF core-level binding energy from a ground state and a spin-polarised core-hole run (48 atoms, 32 k-points): 14 min on 32 vCPUs (AMD EPYC).", "r²SCAN single point (6 atoms, 256 k-points): 7 s on 4 vCPUs (AMD EPYC).", "r²SCAN ΔSCF core-level binding energy from a ground state and a spin-polarised core-hole run (48 atoms, 32 k-points): 49 s on 16 vCPUs (AMD EPYC).", "Together these used 7.8 vCPU-hours."]}}